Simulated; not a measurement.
{"formula": "Cu2TiTe3", "space_group": "C2/m", "property": "point defect", "of": {"defect": "Mg on Cu's site", "site": ["Cu", "4i", 0.0456, 0, 0.1521]}, "method": {"name": "r²SCAN supercell at one k-point, searched from several starting structures in PBEsol, corrected for its size, and set against HSE06's band edges", "program": "VASP 6.6.1, with our DFT code for the band edges and the permittivity, and pydefect 0.10.1 for the correction", "known_error": "Twenty donors' levels were 0.15 eV from measured ones on average, but the seven deeper than 0.1 eV were 0.4 off and the worst 1.4; formation energies were 0.5 eV off for Schottky and Frenkel pairs, nearly all in halides, and a like calculation of neutral oxygen vacancies was 0.8 eV off; those tests had no host whose gap r²SCAN closes."}, "notes": ["Charges from +1 to −1 were calculated, in a supercell of 48 atoms whose images lie 10.8 Å apart. There, at one mean-value k-point, away from Γ, VASP relaxed eleven defect structures with PBEsol, and then, with r²SCAN, the best at each charge that the defect held. A relaxation stops, often at its first step in the second functional, once it is predicted to gain under 4 meV more in the first or 8 meV in the second, and that gain is counted. One that runs out of steps may have up to 50 meV left. The size correction (after Kumagai and Oba) uses a static permittivity of 14 to 35 by axis, from our DFT code's perturbation theory with r²SCAN. That functional gives this crystal next to no gap, so the permittivity is a rough one, from a coarse k-mesh that avoids the points of high symmetry. Of two sites it is on the one that is lowest at a charge of +1, by 0.06 eV in PBEsol. Its other charges were started only there, and on another site its levels may differ.", "Only the nearest neighbours are listed, so longer bonds may be left out.", "The remaining notes are on the crystal's structure and ground state.", "r²SCAN puts Cu's and Ag's filled d levels too high, so such a compound's gap is typically 0.6 to 1.1 eV too narrow, and can close."], "caution": "Some of these results are doubtful; see the notes after them.", "values": {"host_band_gap_eV": 0.4, "stable_charges": [1, 0], "transition_levels": [{"charges": "+1/0", "above_valence_band_eV": 0.28, "below_conduction_band_eV": 0.12}], "formation_energy_with_fermi_level_at_valence_band_top_eV": {"+1": 0.84, "0": 1.12}, "formation_energy_with_fermi_level_in_mid_gap_eV": 1.04, "growth_for_these_energies": {"favours_the_defect": "most", "chemical_potentials_from_elements_at_0_K_eV": {"Mg": -1.66, "Cu": 0.0}, "in_equilibrium_with": ["elemental Cu", "solid TiTe₂ from the Materials Project", "solid MgTe from the Materials Project"]}, "unpaired_electrons": {"+1": 0, "0": 1}}, "structure": {"cell": {"a": 19.987, "b": 4.003, "c": 7.179, "beta": 97.69}, "sites": [["Cu", "4i", 0.0456, 0, 0.1521], ["Cu", "4i", 0.2852, 0, 0.575], ["Ti", "4i", 0.3537, 0, 0.9393], ["Te", "4i", 0.0859, 0, 0.8317], ["Te", "4i", 0.2481, 0, 0.2117], ["Te", "4i", 0.4158, 0, 0.6369]], "relaxed_in": "r²SCAN", "starting_structure": "a measured one from the Crystallography Open Database"}, "ground_state": {"method": "r²SCAN", "program": "our DFT code", "energy_above_hull_meV_per_atom": 0, "magnetic_order": "none"}, "notes_on_the_results": {"notes": ["Aligned by the mean electrostatic potential, HSE06's valence-band top lies 0.25 eV below r²SCAN's, and its conduction-band bottom 0.11 eV above r²SCAN's, whose gap is 0.04 eV with the supercell's settings. Since its bands meet or nearly do, r²SCAN's edges needn't be the same states as HSE06's, so whatever rests on them is rough. Spin–orbit coupling is left out, and may narrow that gap by up to a few tenths of an eV. Unless it is said below, a deep level stays put while those edges move, so its depth changes by that edge's shift.", "At a charge of +1, it has 4 Te at 2.69 to 2.77 Å, 1 Cu at 2.78 Å and 1 Ti at 3.28 Å, where Cu had 4 Te at 2.54 to 2.65 Å, 1 Cu at 2.65 Å and 2 Ti at 2.97 Å (of which 1 Ti is now 3.31 Å away), and lies 0.4 Å off the site. At a charge of 0, with one unpaired electron and 60% of the atoms' spin on one Ti, it has 4 Te at 2.65 to 2.76 Å and 1 Cu at 2.79 Å, where Cu had 4 Te at 2.54 to 2.65 Å, 1 Cu at 2.65 Å and 2 Ti at 2.97 Å (of which 2 Ti are now 3.29 Å away), and lies 0.4 Å off the site.", "At a charge of −1 the extra electrons spread widely from each of the search's usual starting structures that settled in PBEsol, whose conduction band lies too low. A DX centre isn't ruled out.", "The remaining notes are on the crystal's structure and ground state.", "Spin–orbit coupling takes the ground state's density of states at the Fermi level from 0.03 to 0.06 per eV per atom."]}, "run_times": {"this_property": ["Our DFT code, r²SCAN single point (12 atoms, 36 k-points): 7 s on 4 vCPUs (Intel Xeon 6975P-C).", "Our DFT code, HSE06 single point with band energies, 4 runs (12 atoms, 64 k-points): from 3.5 min (bands at 11 k-points) to 7.4 min (bands at 9 k-points) on 16 vCPUs, summing to 22 min.", "Our DFT code, HSE06 single point (12 atoms, 64 k-points): 2.6 min on 16 vCPUs (AMD EPYC).", "Our DFT code, r²SCAN single point with band energies (12 atoms, 80 k-points, bands at 4 k-points): 19 s on 4 vCPUs (AMD EPYC).", "Our DFT code, r²SCAN DFPT permittivity and Born charges with their ground state (12 atoms, 36 k-points): 3.2 min on 16 vCPUs (AMD EPYC).", "Our DFT code, r²SCAN DFPT Γ-point phonons with their ground state (12 atoms, 36 k-points): 15 min on 16 vCPUs (AMD EPYC).", "pydefect, finite-size charge corrections, 10 runs: 2 to 3 s each on 4 vCPUs, summing to 25 s.", "Its runs, timed or not, include those on the perfect crystal, and any on an element, but not those behind its hull of competing phases."]}}